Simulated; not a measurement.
{"formula": "MgAl2SiN4", "space_group": "I-42m", "property": "vacancy", "of": {"defect": "Si vacancy", "charge": 0}, "method": {"name": "r²SCAN supercell, relaxed in a fixed cell", "program": "dft", "known_error": "In 25 pure metals the vacancy's energy was 0.3 eV from the measured one on average and up to 1.1 eV off, and five vacancies other than O's in compounds with a gap were 0.2 to 1.1 eV too low; no alloy or metallic compound was checked, and of magnetic compounds only two oxides, whose O vacancies were 0.3 and 0.9 eV too high."}, "notes": ["It is in a supercell of 96 atoms that repeats every 10.4 Å.", "In the compound the chemical potential of Si is at most its element's, and wherever it is lower, the vacancy costs less by as much.", "Only the neutral defect was calculated, though in a crystal with a gap a charged one may cost less.", "The remaining notes are on the crystal's structure and ground state.", "The gap in r²SCAN is typically 20 to 30% too narrow, by our tests."], "values": {"formation_energy_with_its_atom_put_in_its_element_eV": 11.62, "the_same_with_no_atom_moved_eV": 12.52, "element_as": "Si (space group Fd-3m)", "change_of_net_moment_muB": 0.0}, "structure": {"cell": {"a": 4.466, "c": 8.417}, "sites": [["Mg", "2a", 0, 0, 0], ["Al", "4d", 0, 0.5, 0.25], ["Si", "2b", 0, 0, 0.5], ["N", "8i", 0.2211, 0.2211, 0.3737]], "relaxed_in": "r²SCAN", "starting_structure": "a calculated one from the Alexandria database"}, "ground_state": {"method": "r²SCAN", "program": "dft", "energy_above_hull_meV_per_atom": 43, "magnetic_order": "none"}, "notes_on_the_results": {"notes": ["Relaxing moves the nearest atoms: 4 N by between 0.14 Å inwards and 0.20 Å outwards. That counts only the distance from the site, and the whole move is up to 0.86 Å. The distances that shorten by 0.4 Å or more, to under 3.6 Å, are 1 N–N from 2.79 to 1.41 Å, 2 Mg–N from 3.44 to 2.81 Å and 4 Al–N from 3.53 to 2.83 Å.", "Some of its spins oppose each other, with up to 0.3 μB on one atom. The crystal's gap in r²SCAN is 3.81 eV, and the vacancy leaves 5.0 electrons in it, about 0.5 eV above the valence band (from 0.3 to 0.8 eV in this cell), and 1.0 electrons in it, about 1.2 eV above the valence band, and 2.0 empty states in it, about 2.3 eV above the valence band. Further filled levels lie up to about 0.2 eV above the valence band.", "A learned potential (PET-OMat) gave DFT its first guess. It also pushed the atoms around this vacancy to look for other minima, and the lowest that it reached in that way led DFT to the form that counts. Such a search can miss a still lower one. Five further starting structures for DFT had a new bond or two between the vacancy's anions, or one anion moved into the empty site. Those gave no clearly lower form. Also relaxed: the same site from a starting structure with bonded anions, 0.07 eV higher (its largest move is N's 0.83 Å, its shortest new contact is N–N at 1.41 Å and its highest filled level lies about 1.2 eV above the valence band); the same site from its first guess, 0.36 eV higher (its largest move is N's 0.74 Å, its shortest new contact is N–N at 1.67 Å and its highest filled level lies about 1.0 eV above the valence band); the same site from a starting structure with an anion in the empty site, 0.41 eV higher (its largest move is N's 1.92 Å, its shortest new contact is N–N at 1.52 Å and its highest filled level lies about 2.0 eV above the valence band); the same site from a starting structure with bonded anions, 0.75 eV higher."]}, "run_times": {"this_property": ["The learned potential PET-OMat, relaxations of a supercell with a vacancy (95 atoms, 1 defect position): 52 s on 16 vCPUs (Intel Xeon).", "r²SCAN relaxation in a fixed cell, 12 runs (8 k-points): from 13 s (96 atoms, 5 steps) to 3.9 min (95 atoms, spin-polarised, 10 steps) on 16 vCPUs, summing to 20 min.", "r²SCAN single point, 19 runs (95 atoms, spin-polarised): from 15 s to 2.0 min (both of those: 8 k-points) on 16 vCPUs, summing to 17 min.", "r²SCAN single point, 2 runs (8 atoms): 7 s (96 k-points) and 14 s (216 k-points) on 4 vCPUs (Intel Xeon).", "Together these used 10 vCPU-hours.", "Its runs, timed or not, include those on the perfect crystal, but not any shared ones behind its element's energy."]}}